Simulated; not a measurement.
{"formula": "K4FeSe4", "space_group": "P4_2/nmc", "property": "Bader charges", "method": {"name": "r²SCAN+rVV10, with Bader's analysis of the density", "program": "our DFT code", "known_error": "In our tests on over 100 crystals, our DFT code's and VASP's mean charges of an element differed by 0.01 e in the median, and by about 0.3 e at most, in perchlorates, where our DFT code's match a calculation with all the electrons."}, "notes": ["A Bader charge is not an oxidation state: in a salt it's usually smaller, and in an alloy it also counts how the atoms share the space.", "Our own script averages the atoms' charges, and gives any maximum of the density on a bond between two like atoms of a non-metal or metalloid to those atoms.", "Electrons between the atoms, as in an electride, count as an atom's unless the density has a maximum there.", "The remaining notes are on the crystal's structure and ground state.", "r²SCAN+rVV10 can give a metal moments that are too large, or that the real one lacks, and can choose the wrong order."], "caution": "The crystal's structure or ground state is in some doubt; see the notes after the results.", "structure": {"origin_choice": 2, "cell": {"a": 9.174, "c": 6.725}, "sites": [["K", "8g", 0.25, 0.0221, 0.5849], ["Fe", "2a", 0.75, 0.25, 0.75], ["Se", "8g", 0.25, 0.5313, 0.0728]], "relaxed_in": "r²SCAN+rVV10", "starting_structure": "a calculated one from the Alexandria database"}, "values": {"mean_charges_e": {"K": 0.8, "Fe": 0.96, "Se": -1.04}, "mean_basin_volumes_Å3": {"K": 22.7, "Fe": 12.2, "Se": 44.9}}, "ground_state": {"method": "r²SCAN+rVV10", "program": "our DFT code", "energy_above_hull_meV_per_atom": 65, "magnetic_order": "ferromagnetic"}, "notes_on_the_results": {"notes": ["The remaining notes are on the crystal's structure and ground state.", "The Fe ions lie on a symmetry axis and, by a rough count from the net moment, may have their d level partly filled. Uniform strains that split it led to no clearly lower state, but no run started from a Jahn–Teller distortion that alternates from ion to ion. So r²SCAN+rVV10 could have missed a gap that needs such a distortion, or an order of the orbitals or charges."]}, "run_times": {"this_property": ["Our DFT code, r²SCAN+rVV10 single point with Bader charges (18 atoms, 256 k-points, spin-polarised): 2.7 min on 16 vCPUs (Intel Xeon)."]}}